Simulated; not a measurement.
{"fragment": "CHCHNH", "formula": "C2H3N", "face": "NiAl(100)", "about": "Part of a network of reactions for the thermal atomic layer deposition of NiAl on itself. The slab was cut from the crystal at rev-vdW-DF2's lattice (a = 2.881 Å), and is 8.6 Å thick, with its lowest 57% of atoms held and Al outermost. In rev-vdW-DF2 its surface energy is 26% above that of the lowest face that was tried, (110), at chemical potentials midway between those of the film's equilibria with its two neighbouring solids. In rev-vdW-DF2's tests of this slab with Cl, CO and an adatom, a finer k-mesh than the energies' moved an energy of adsorption by up to 0.02 eV (1.4%), a wider cell (where the site was the same) by 0.007 eV (0.4%), and more held layers by 0.03 eV (1.9%), where the percentages are of those energies' mean size.", "method": "Plane-wave PAW DFT. rev-vdW-DF2 made the structures and vibrations, from starts that learned potentials proposed, and r²SCAN+rVV10, optB88-vdW and RPBE are single points on those structures. optB88-vdW is close kin to rev-vdW-DF2, so their agreement shows little, and RPBE has no dispersion, so it binds large fragments too weakly. A star marks what is adsorbed. Each fragment is alone in its cell on a clean face, where a film that grows is crowded and rough. Energies are electronic, with no zero-point energy unless they say so. The slab is Al48Ni36, with its lowest 48 atoms held, in a cell of 1.00 nm² by 25 Å, with a dipole correction. Its k-mesh is 2×2 shifted for structures and 3×3 shifted for energies, which are extrapolated from a Gaussian smearing of 0.2 eV. Each energy had a search for lower electronic states. rev-vdW-DF2's also tested for a magnet, and the other methods have spin only where it found one. Free molecules and solids were relaxed in rev-vdW-DF2 too, in cells and meshes of their own, and each method has one cutoff for them and the slab. Atoms count as bonded within 1.22 times the sum of their covalent radii plus 0.1 Å, and hollows of different stacking aren't told apart. Wavenumbers are with the slab held still, so by the reduced mass the stretch of a bond to one of its atoms is too low, by up to about half where that atom is much the lighter.", "search": "The learned potential PET-MAD relaxed 112 starts, which were made by docking it at random sites. It then tried 64 changes to the lowest. Another learned potential relaxed 144 more starts. DFT relaxed 2 of the proposed structures.", "known_errors": ["Against 9 binding energies of H, O and small molecules on Ru, Rh and Ir, derived from measurements, the mean absolute error was 0.33 eV (29% of the mean size) in rev-vdW-DF2, 0.49 (43%) in r²SCAN+rVV10, 0.33 (29%) in optB88-vdW and 0.29 (25%) in RPBE. In rev-vdW-DF2, all of them were too strong. RPBE's error is mostly that of NH₃ and two alkanes, which it binds too weakly or not at all. In rev-vdW-DF2, 7 differences between them of over 0.2 eV (0.61 on average) were 25% off, and 100% had the right sign. So rev-vdW-DF2 missed our pass mark (0.2 eV and 25%, with differences under 50% off and 85% right in sign). Trends between faces are barely tested. No measured case had a halogen, a precursor or a large ligand, or was on Mo or a compound.", "A random 75 early fragments were searched again, about three times as hard and from another seed. In rev-vdW-DF2 that found a state over 0.1 eV lower (3% of a mean formation energy) in 6 of them, by at most 0.8 eV. The larger ones among them had had about 50 to 65 starts on PET-MAD, where later ones have 112."], "first_starts_that_became_something_else_on_PET-MAD": {"CHCNH* + H*": 1}, "formation_energy_eV": {"reaction": "2 CH4(g) + NH3(g) → CHCHNH* + 4 H2(g)", "rev-vdW-DF2": 0.64, "r²SCAN+rVV10": 0.8, "optB88-vdW": 0.52, "RPBE": 1.62, "range": "1.10 eV, 123% of their mean size (0.28 eV without RPBE)", "signs": "agree"}, "in_rev-vdW-DF2": {"bonded": "C to 2 Al; N to 2 Al", "bonds_to_the_slab_Å": {"C1–Al(s)": [2.05, 2.23], "N5–Al(s)": [2.02, 2.12]}, "own_bonds_Å": {"C1–H2": 1.1, "C1–C3": 1.38, "C3–H4": 1.1, "C3–N5": 1.4, "N5–H6": 1.03}, "bader_charge_e": -1.74, "bader_charges_e": {"C1": -0.96, "H2": 0.02, "C3": 0.33, "H4": 0.04, "N5": -1.53, "H6": 0.36}, "work_function_eV": {"clean": 4.22, "with_it": 3.65}, "largest_move_of_a_slab_atom_Å": 0.2, "wavenumbers_cm-1": "161 199 215 250 354 423 662 784 799 932 990 1150 1237 1295 1464 2988 3010 3346", "poses_and_their_eV_above_it_on_the_structures_mesh": [["C to 2 Al; N to 2 Al", 0.0], ["C to 2 Al; N to 1 Al", 0.03]], "structure_Å": "C1 0.00 0.00 1.66; H2 0.59 0.60 2.37; C3 -0.47 -1.18 2.20; H4 -0.19 -1.49 3.22; N5 -1.27 -2.09 1.51; H6 -1.64 -2.82 2.13; Al(s) -0.87 0.89 0.04; Al(s) 1.35 -0.58 -0.01; Al(s) -2.48 -1.54 -0.02; Al(s) -0.24 -3.05 -0.07"}, "run_times": ["a search for a fragment's poses with the learned potential PET-MAD (90 atoms): 520 s on 16 vCPUs (AMD EPYC).", "relaxations with a learned potential, and not DFT (90 atoms): 15 s on one shared H100.", "rev-vdW-DF2 relaxation of a slab, 3 runs (84 to 90 atoms): 53 to 85 s each on 16 vCPUs (AMD EPYC, Intel Xeon).", "rev-vdW-DF2 single point on a slab, with a search for lower electronic states, 4 runs (84 to 90 atoms): 25 to 516 s each on 16 vCPUs (AMD EPYC, Intel Xeon).", "r²SCAN+rVV10 single point on a slab, with a search for lower electronic states, 2 runs (84 to 90 atoms): 214 to 397 s each on 16 vCPUs (AMD EPYC, Intel Xeon).", "optB88-vdW single point on a slab, with a search for lower electronic states, 2 runs (84 to 90 atoms): 37 to 161 s each on 16 vCPUs (AMD EPYC, Intel Xeon).", "RPBE single point on a slab, with a search for lower electronic states, 2 runs (84 to 90 atoms): 58 to 74 s each on 16 vCPUs (Intel Xeon).", "rev-vdW-DF2 force constants of an adsorbate by finite differences in the DFT code (90 atoms): 1,126 s on 16 vCPUs (Intel Xeon)."]}